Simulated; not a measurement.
{"formula": "YRuIrP2", "space_group": "I-4m2", "property": "Mössbauer parameters", "of": {"nucleus": "193Ir"}, "method": {"name": "r²SCAN", "program": "dft", "known_error": "These runs use's own PAW data, which differ from the ground state's."}, "notes": ["Spin–orbit coupling is left out, which can move the gradients at and beside Ir. In our tests it moved some heavy elements' by next to nothing, and Bi's in Bi₂Se₃ by over half."], "values": {"sites": {"Ir": {"isomer_shift_mm_per_s": -0.68, "quadrupole_splitting_mm_per_s": 0.17, "Vzz_1e21_V_per_m2": 1.09, "asymmetry": 0, "Vzz_axis": "along c"}}}, "structure": {"cell": {"a": 4.001, "c": 9.678}, "sites": [["Y", "2a", 0, 0, 0], ["Ru", "2c", 0, 0.5, 0.25], ["Ir", "2d", 0, 0.5, 0.75], ["P", "4e", 0, 0, 0.3817]], "relaxed_in": "r²SCAN", "starting_structure": "a calculated one from the Alexandria database"}, "ground_state": {"method": "r²SCAN", "program": "dft", "energy_above_hull_meV_per_atom": 75, "magnetic_order": "none"}, "notes_on_the_results": {"notes": ["The parameters are for atoms at rest. Velocities are for the γ ray of 73 keV. The splitting has the sign of eQVzz, for the ground level's tabulated quadrupole moment Q of +751 mb (Stone, IAEA, INDC(NDS)-0833, 2021).", "By Löwdin's projections in the DFT code, Ir's d orbitals hold 8.12 electrons, and dxy + dx²−y² − (dxz + dyz)/2 − dz² is −0.12, with z along the axis of Vzz. These counts move charge from anions to cations, so they compare only between sites with like neighbours, and to about 0.03 electron. A positive imbalance makes Vzz more positive, but uneven p orbitals, which aren't counted, often outweigh it.", "The isomer shift is against Ir metal, from the density at the nucleus by a straight line that is fitted to the measured shifts of 7 sites. So few sites make the known error itself unsure, and five of them are complex ions, which we calculated in salts of our own choice."]}, "run_times": {"this_property": ["r²SCAN single point with electric field gradients (5 atoms, 4,800 k-points): 83 s on 4 vCPUs (Intel Xeon).", "r²SCAN single point with electric field gradients on a coarser k-mesh as a check (5 atoms, 3,087 k-points): 20 s on 4 vCPUs (Intel Xeon).", "r²SCAN single point (5 atoms, 1,125 k-points): 14 s on 4 vCPUs (AMD EPYC).", "Together these used 7.8 vCPU-minutes."]}}